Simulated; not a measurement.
{"formula": "RbCu3S2", "space_group": "C2/m", "property": "lattice thermal conductivity", "of": {"temperature_K": 300}, "method": {"name": "the phonons' Boltzmann equation with three-phonon, four-phonon and isotope scattering, and wave-like tunnelling between branches, on forces from r²SCAN", "program": "The DFT code, phono3py 4.13 and FourPhonon 1.3, with our own scripts for the force constants", "known_error": "In our tests near 300 K, some in PBEsol, crystals that were too anharmonic for this method or had imaginary modes came out at 0.3 to 4 times the measured value."}, "notes": ["The crystal is taken as perfectly ordered, and any mixing of its elements on one kind of site, as in a solid solution, would usually lower the conductivity, and greatly if their masses differ widely.", "An element's sites are numbered in the order in which the structure lists them.", "Wavevectors q are in the reciprocal axes of the conventional cell.", "The remaining notes are on the crystal's structure and ground state.", "A real form can lie above another if it is made at high pressure or temperature. DFT can also misrank two forms, as r²SCAN puts rutile above anatase, and hcp Co above bcc.", "r²SCAN puts Cu's and Ag's filled d levels too high, so such a compound's gap is typically 0.6 to 1.1 eV too narrow, and can close."], "caution": "Some of these results are doubtful; see the notes after them.", "structure": {"cell": {"a": 14.586, "b": 3.889, "c": 8.481, "beta": 111.84}, "sites": [["Rb", "4i", 0.1352, 0, 0.0428], ["Cu", "4i", 0.0645, 0, 0.4123], ["Cu", "4i", 0.3098, 0, 0.576], ["Cu", "4i", 0.4077, 0, 0.367], ["S", "4i", 0.1903, 0, 0.6791], ["S", "4i", 0.4749, 0, 0.75]], "relaxed_in": "r²SCAN", "starting_structure": "a calculated one from the Materials Project"}, "values": {"conductivity_W_per_m_K": null}, "ground_state": {"method": "r²SCAN", "program": "dft", "energy_above_hull_meV_per_atom": 39, "magnetic_order": "none"}, "notes_on_the_results": {"notes": ["The conductivity isn't settled, since in displacements as large as thermal motion's at 300 K the cubic forces are 31.4% of the harmonic ones, and we trust force constants of the lattice at rest only up to 30%. The fitted force constants give no imaginary phonon.", "Its phonons' widths are on average 12.4% of their frequencies, where we trust this perturbation theory only up to 8%. The solution itself came to 0.54 W/(m K), as a mean over directions. That and the figures below may be far off, and count as no values. In our tests, crystals that were too anharmonic mostly came out at 0.4 to 0.9 times their measured conductivities, but CuI at 4 times. The force constants were fitted to the forces in 118 randomly displaced supercells, with Born charges found by perturbation theory with r²SCAN.", "By direction, the solution came to 0.53 W/(m K) along a, 0.69 along b and 0.38 along c, and its principal values are 0.38, 0.56 and 0.69. The lowest lies along c.", "The heat capacity is 2.11 MJ/(m³ K). In displacements as large as classical thermal motion's, the cubic forces are 31% of the harmonic ones. The strongest bonds set that figure, which says little of a loosely held atom. Over all the modes, most of which carry little heat, the phonons' widths are on average 12.4% of their frequencies. Four-phonon collisions make 28% of the scattering of those that carry the heat.", "Half of the heat is carried by phonons below 34 cm⁻¹, and nine tenths below 198, in a spectrum that reaches 325 and whose widest gap runs from 143 to 173. Half is carried by free paths of over 4.6 nm, in modes that hold 0.66% of the heat capacity. Half is carried by phonons that are faster than 1.9 km/s, and half by those that live longer than 2.1 ps. These medians follow whichever modes still carry the heat, so more scattering can raise them.", "By frequency, in steps of 25 cm⁻¹ from zero, the shares of the heat are 30, 35, 14, 8, 2, 0, 0, 1, 3 and 3%, with 4% above 250. By branch, counted from the lowest at each wavevector, the first 6 carry 19, 27, 19, 3, 2 and 2%, and the other 30 together 27%.", "These are the 8 modes with the largest shares of the heat on this mesh of 630 wavevectors, each with its number of equivalent wavevectors, its frequency, speed and lifetime, and their joint share: branch 3 at q = (0, 0, 1/7), ×2, 22 cm⁻¹, 3.6 km/s, 13 ps, 5.2%; branch 3 at q = (0, 1/15, 1/7), ×4, 31 cm⁻¹, 3.5 km/s, 4.0 ps, 2.6%; branch 3 at q = (0, 1/15, 0), ×2, 24 cm⁻¹, 3.9 km/s, 5.9 ps, 2.6%; branch 2 at q = (1/3, 1/15, 0), ×4, 25 cm⁻¹, 2.4 km/s, 6.2 ps, 2.2%; branch 2 at q = (1/3, 1/15, −1/7), ×4, 24 cm⁻¹, 2.8 km/s, 4.4 ps, 2.1%; branch 2 at q = (1/3, 0, 0), ×2, 19 cm⁻¹, 2.4 km/s, 9.1 ps, 2.1%; branch 2 at q = (0, 0, 1/7), ×2, 12 cm⁻¹, 2.1 km/s, 13 ps, 1.9%; branch 1 at q = (0, 0, 1/7), ×2, 12 cm⁻¹, 2.2 km/s, 12 ps, 1.8%. The modes nearest Γ also stand for the longer waves that the mesh misses, so their shares, and those of the lowest frequencies, depend on the mesh. The four-phonon rates are sampled at random, so the lifetime and share of a mode that is scattered mostly that way can be far off.", "It would be 30% higher without four-phonon scattering, the same with one isotope of each element, and 1% lower by relaxation times, which treat every collision as resisting the flow. Tunnelling between modes gives 43% of it, or 0.23 W/(m K), which is left out of the shares of the heat above. Our own correction for the longest sound waves, which phono3py's mesh samples poorly, gives 9% of the conductivity. In grains of 100 nm, whose walls scatter every phonon, it is 0.51 W/(m K), or 94% as much. That includes 0.23 W/(m K) of tunnelling, which was calculated again with the walls' scattering added to the modes' widths. Of the heat in those grains, tunnelling aside, half is carried below 38 cm⁻¹ and nine tenths below 205, and the lowest three branches carry 62%. With tunnelling, the conductivity within such a grain is 0.51 W/(m K) along a, 0.66 along b and 0.35 along c. Tunnelling isn't calculated again for the mean values without four-phonon scattering and with one isotope of each element, but is held at 0.23 W/(m K).", "By the fitted force constants, the lowest optical mode at Γ is 43 cm⁻¹, moving the atoms mostly along b, with 80% of its kinetic energy on Cu (43% on Cu2 and 32% on Cu3) and 19% on S (18% on S1); and the lowest mode of the waves that double the cell, at q = (1, 0, 1/2), is 24 cm⁻¹, moving the atoms mostly along b, with 63% of its kinetic energy on Cu (27% on Cu3 and 21% on Cu1), 20% on Rb and 17% on S. Under 40 cm⁻¹ the fit can be off by tens of cm⁻¹, and can hide a weak instability. A mode can be low because its atoms are heavy, so these shares needn't show which atom is held most loosely.", "At 300 K its phonons are strongly damped. Heat then also shifts their frequencies, which is left out, and can change the value by a third or more.", "A separate calculation of its harmonic spectrum, by frozen waves, found no imaginary mode at its own wavevectors.", "The remaining notes are on the crystal's structure and ground state.", "The crystal lies 39 meV per atom above another structure of this formula, one built by analogy with a form of CsCu₃S₂, in space group P-3m1."]}, "run_times": {"this_property": ["Drawing of randomly displaced supercells: 2 s on 4 vCPUs (AMD EPYC).", "r²SCAN single point, 102 runs: from 9 s (36 atoms, 12 k-points) to 74 s (60 atoms, 10 k-points) on 16 vCPUs (Intel Xeon), summing to 36 min.", "r²SCAN single point, 20 runs (36 atoms): from 11 s (2×2×2 k-mesh) to 34 s (10 k-points) on 4 vCPUs, summing to 6.1 min.", "r²SCAN DFPT permittivity and Born charges with their ground state (12 atoms, 108 k-points, 525-point k-mesh for the density and further k-points of its own for the field's response): 6.8 min on 16 vCPUs (Intel Xeon).", "phono3py and FourPhonon, phonon Boltzmann transport with three-phonon scattering and randomly sampled four-phonon processes, after a fit of force constants to given forces (12 atoms, 630 three-phonon q-points): 3.4 min on 16 vCPUs (AMD EPYC).", "Together these used 13 vCPU-hours."]}}